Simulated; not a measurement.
{"formula": "AgBi2InS5", "space_group": "Cmc2_1", "property": "point defect", "of": {"defect": "N on S's site", "site": ["S", "4a", 0, 0.1453, 0.924]}, "method": {"name": "DD-RSH-CAM supercell at one k-point, with the atoms held where r²SCAN left them after a search in PBEsol, and corrected for its size", "program": "VASP 6.6.1, with our DFT code for the band gap and the permittivities, and pydefect 0.10.1 for the correction", "known_error": "Four deep acceptors' levels were 0.4 to 1.2 eV deeper than measured."}, "notes": ["Only the nearest neighbours are listed, so longer bonds may be left out.", "The remaining notes are on the crystal's structure and ground state.", "r²SCAN puts Cu's and Ag's filled d levels too high, so such a compound's gap is typically 0.6 to 1.1 eV too narrow, and can close.", "With spin–orbit coupling a gap in r²SCAN is usually too narrow, so it needn't be nearer the real one than the gap without."], "caution": "Some of these results are doubtful; see the notes after them.", "values": {"host_band_gap_eV": 2.04, "stable_charges": null, "transition_levels": [{"charges": "+1/-1", "above_valence_band_eV": null, "below_conduction_band_eV": null}]}, "structure": {"cell": {"a": 3.923, "b": 17.691, "c": 12.714}, "sites": [["Ag", "4a", 0, 0.0124, 0], ["Bi", "4a", 0, 0.347, 0.2778], ["Bi", "4a", 0, 0.4047, 0.7338], ["In", "4a", 0, 0.2937, 0.9828], ["S", "4a", 0, 0.0033, 0.6972], ["S", "4a", 0, 0.1453, 0.924], ["S", "4a", 0, 0.2064, 0.329], ["S", "4a", 0, 0.2192, 0.6136], ["S", "4a", 0, 0.4347, 0.9328]], "relaxed_in": "r²SCAN", "starting_structure": "a calculated one from the Alexandria database"}, "ground_state": {"method": "r²SCAN", "program": "our DFT code", "energy_above_hull_meV_per_atom": 46, "magnetic_order": "none"}, "notes_on_the_results": {"notes": ["Charges from +1 to −1 were calculated, in a supercell of 54 atoms whose images lie 10.6 Å apart. There, at one mean-value k-point, away from Γ, VASP relaxed twelve defect structures with PBEsol, and then, with r²SCAN, the best at each charge that the defect held. A relaxation stops, often at its first step in the second functional, once it is predicted to gain under 4 meV more in the first or 8 meV in the second, and that gain is counted. One that runs out of steps may have up to 50 meV left. The size correction (after Kumagai and Oba) uses a static permittivity of 16 to 84 by axis. Of three sites it is on the one that is lowest at a charge of −1, by 0.48 and 0.61 eV in PBEsol. Its other charges were started only there, and on another site its levels may differ. Of the five sites that S has, only three were calculated.", "VASP then ran DD-RSH-CAM on two of the defect's structures and on the perfect cell, with the atoms held. Those are the states that were stable in r²SCAN or might become so, and the hybrid hasn't tested any other charge. The valence-band top is the perfect cell's highest level, moved by r²SCAN's step from its k-point to the true top, and the gap of 2.0 eV is DD-RSH-CAM's by our DFT code. These values leave out spin–orbit coupling, which narrows the ground state's gap by 0.33 eV. DD-RSH-CAM's share of exact exchange falls from 100% at short range to 11% at long range, which is the inverse of the crystal's electronic permittivity, and is half way between at 0.4 Å.", "As the Fermi level rises through the gap, the defect's charge seems to go from +1 to −1. (+1/−1) isn't settled: at a charge of 0, the search for a trapped hole found only one that has at most a quarter of its orbital on any one atom, and whose depth this method can't give. Whatever that state's energy, the charges +1 and −1 cross 0.78 eV above the valence-band top and 1.26 eV below the conduction-band bottom, so the acceptor level is at least that deep. The charge of +1 may not be stable at all, since the state at a charge of 0 may lie lower.", "Counting from the valence-band top, the study from r²SCAN's energies, in HSE06's gap of 1.9 eV, has (+1/−1) unsettled at 0.42 eV.", "At a charge of −1, it has 2 Bi at 2.23 to 2.26 Å, 1 Ag at 2.28 Å and 1 In at 2.29 Å, where S had 1 Ag at 2.54 Å, 2 Bi at 2.71 Å and 1 In at 2.73 Å, and lies 0.3 Å off the site. At a charge of +1, it has 1 S at 1.71 Å, 1 In at 2.18 Å and 1 Bi at 2.28 Å, where S had 1 Ag at 2.54 Å, 2 Bi at 2.71 Å and 1 In at 2.73 Å (of which 1 Ag is now 4.98 Å away and 1 Bi is now 3.10 Å away), and lies 1.5 Å off the site, and one Ag atom has moved 1.1 Å away from the defect's site."]}, "run_times": {"this_property": ["Our DFT code, r²SCAN DFPT permittivity and Born charges with their ground state (18 atoms, 81 k-points, further k-points of its own for the field's response): 50 s on 16 vCPUs (AMD EPYC).", "Our DFT code, RPA@r²SCAN dielectric matrix at one q-point with its ground state (18 atoms, 3 k-points, 1,841 empty bands, 150 eV screening cutoff): 3.1 min on 16 vCPUs (Intel Xeon).", "Our DFT code, DD-RSH-CAM single point (18 atoms, 60 k-points): 3.8 min on 32 vCPUs (Intel Xeon).", "Our DFT code, DD-RSH-CAM's screened stand-in single point with band energies (18 atoms, 60 k-points, bands at 3 k-points): 4.3 min on 32 vCPUs (Intel Xeon).", "Our DFT code, r²SCAN single point (18 atoms, 24 k-points): 15 s on 4 vCPUs (AMD EPYC).", "Our DFT code, HSE06 single point with band energies (18 atoms, 60 k-points, bands at 3 k-points): 4.1 min on 32 vCPUs (Intel Xeon).", "Our DFT code, r²SCAN single point with band energies (18 atoms, 81 k-points, bands at 4 k-points): 27 s on 4 vCPUs (AMD EPYC).", "Our DFT code, r²SCAN DFPT Γ-point phonons, permittivity and Born charges with their ground state (18 atoms, 81 k-points, further k-points of its own for the field's response): 2.9 min on 16 vCPUs (AMD EPYC).", "Our DFT code, r²SCAN DFPT Γ-point phonons with their ground state (18 atoms, 240 k-points): 4.5 min on 16 vCPUs (AMD EPYC).", "pydefect, finite-size charge corrections, 16 runs: 2 to 5 s each on 4 vCPUs, summing to 43 s.", "Its runs, timed or not, include those on the perfect crystal, and the semilocal search for the defect's structures."]}}